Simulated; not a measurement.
{"step": "HCl* + O* → OH* + Cl*", "face": "D0₂₃-ZrAl₃(110)", "about": "Part of a network of reactions for the thermal atomic layer deposition of ZrAl3 on itself. The slab was cut from the crystal at rev-vdW-DF2's lattice (a = 4.007, c = 17.296 Å), and is 8.6 Å thick, with its lowest 57% of atoms held and Al outermost. In rev-vdW-DF2 it had the lowest surface energy of 26 endings of 5 low-index faces that aren't polar, each in its smallest cell, at chemical potentials midway between those of the film's equilibria with its two neighbouring solids. In rev-vdW-DF2's tests of this slab with Cl, CO and an adatom, a finer k-mesh than the energies' moved an energy of adsorption by up to 0.03 eV (1.9%), a wider cell (where the site was the same) by 0.01 eV (0.7%), and more held layers by 0.05 eV (3.6%), where the percentages are of those energies' mean size. The film is taken to be this form of the crystal, though it may grow in another, or be amorphous.", "method": "Plane-wave PAW DFT in our DFT code. rev-vdW-DF2 made the structures and vibrations, from starts that learned potentials proposed, and r²SCAN+rVV10, optB88-vdW and RPBE are single points on those structures. optB88-vdW is close kin to rev-vdW-DF2, so their agreement shows little, and RPBE has no dispersion, so it binds large fragments too weakly. A star marks what is adsorbed. Each fragment is alone in its cell on a clean face, where a film that grows is crowded and rough. Energies are electronic, with no zero-point energy unless they say so. The slab is Al66Zr18, with its lowest 48 atoms held, in a cell of 1.47 nm² by 25 Å, with a dipole correction. Its k-mesh is 2×2 shifted for structures and 3×3 shifted for energies, which are extrapolated from a Gaussian smearing of 0.2 eV. Each energy had a search for lower electronic states. rev-vdW-DF2's also tested for a magnet, and the other methods have spin only where it found one. Wavenumbers are with the slab held still, so by the reduced mass the stretch of a bond to one of its atoms is too low, by up to about half where that atom is much the lighter. Reactants and products are each at their lowest found, and apart, from runs that aren't among those timed here. Atoms count as bonded within 1.22 times the sum of their covalent radii plus 0.1 Å, and hollows of different stacking aren't told apart.", "search": "The learned potential PET-MAD began 54 scans and 120 guesses with the bonds half made, and refined the lowest, which it also tried at 72 other places. Another learned potential climbed from 32 copies of the lowest tops. DFT tried 2 of the lowest paths, and a lower one may exist. Moves between sites and conformers are taken to be faster than the step. One calculator jumped between all these structures, which is the likely cause of any warning on its trajectory's energy. This is a second and harder search, whose top is given in place of the first one's.", "known_errors": ["Against 15 barriers of small molecules on Ru, Rh, Ir and NiAl, derived from measurements (three are those of functionals that match molecular beams, one of them RPBE), the mean absolute error was 0.41 eV (46% of the mean size) in rev-vdW-DF2, 0.50 (55%) in r²SCAN+rVV10, 0.35 (39%) in optB88-vdW and 0.16 (18%) in RPBE. On average rev-vdW-DF2 put the 7 from the gas 0.56 eV (77%) too low, the 5 splittings on the surface 0.29 eV (31%) too low and the 3 recombinations 0.28 eV (22%) too high. In rev-vdW-DF2, 29 differences between them of over 0.2 eV (0.87 on average) were 58% off, and 86% had the right sign. So rev-vdW-DF2 missed our pass mark (0.2 eV and 25%, with differences under 50% off and 85% right in sign). RPBE met it. Trends between faces are barely tested. No measured case had a halogen, a precursor or a large ligand, or was on Mo or a silicide.", "A random 162 steps were searched again on PET-MAD alone, about three times as hard and from another seed. In rev-vdW-DF2 its top was over 0.1 eV lower (about 14% of a typical barrier) in 24, and that much higher in 11. Only 10 of the lower ones were converged saddles that lead to the products, and those were at most 0.5 eV lower.", "As a test of the program alone, VASP made r²SCAN+rVV10 single points on the same structures for 1099 steps of smaller fragments without spin. Its barriers differed from our DFT code's by a mean 0.004 eV (0.6% of their mean size), and by at most 0.03."], "outcome": "The top is a saddle that was converged on DFT's forces, with a negative curvature along its mode. DFT relaxations from its two sides gave the structures before and after it. Those could stop at 0.05 eV/Å, so either may be a shelf and no true minimum.", "top_above_the_reactants_eV": {"rev-vdW-DF2": 0.0, "r²SCAN+rVV10": -0.03, "optB88-vdW": -0.01, "RPBE": 0.05, "range": "0.08 eV, of values near zero (0.03 eV without RPBE)"}, "reaction_energy_eV": {"rev-vdW-DF2": -1.37, "r²SCAN+rVV10": -1.54, "optB88-vdW": -1.3, "RPBE": -1.39, "range": "0.24 eV, 17% of their mean size (0.24 eV without RPBE)", "signs": "agree"}, "rates": {"about": "By transition-state theory, at kT/h over the highest in free energy of the top and the two sides, with no tunnelling, diffusion or count of equivalent paths. Where two fragments meet, a constant is per site, and is to be multiplied by both coverages. The adsorbate's atoms vibrate harmonically on a rigid slab, with imaginary modes and those under 50 cm⁻¹ raised to that, which understates the entropy of what is loosely bound.", "°C": [200, 300, 400], "forward": {"rev-vdW-DF2_zero_point_change_to_the_top_eV": 0.0, "rev-vdW-DF2_prefactor_over_the_top_at_300_°C_per_s": "2.9e+12", "log10_rate_constant_per_s": {"rev-vdW-DF2": [12.5, 12.5, 12.5], "r²SCAN+rVV10": [12.7, 12.7, 12.7], "optB88-vdW": [12.5, 12.5, 12.5], "RPBE": [11.9, 12.0, 12.1], "range": [0.8, 0.7, 0.6], "range_without_RPBE": [0.2, 0.2, 0.2]}}, "backward": {"rev-vdW-DF2_zero_point_change_to_the_top_eV": -0.12, "rev-vdW-DF2_prefactor_over_the_top_at_300_°C_per_s": "5.5e+13", "log10_rate_constant_per_s": {"rev-vdW-DF2": [0.4, 2.8, 4.4], "r²SCAN+rVV10": [-1.1, 1.5, 3.4], "optB88-vdW": [1.2, 3.4, 5.0], "RPBE": [-0.4, 2.1, 3.9], "range": [2.3, 1.9, 1.6], "range_without_RPBE": [2.3, 1.9, 1.6]}}}, "in_rev-vdW-DF2": {"apart": {"HCl*": "no bond to the slab", "O*": "O to 2 Al and 1 Zr", "Cl*": "Cl to 2 Al", "OH*": "O to 2 Al"}, "along_the_path": {"before": {"eV_against_the_top_on_the_structures_mesh": -0.01, "parting_Cl1–H2_Å": 1.33, "forming_H2–O3_Å": 2.99, "bonded": "O to 2 Al and 1 Zr"}, "top": {"eV_against_the_top_on_the_structures_mesh": 0.0, "parting_Cl1–H2_Å": 1.31, "forming_H2–O3_Å": 2.52, "bonded": "O to 2 Al and 1 Zr"}, "after": {"eV_against_the_top_on_the_structures_mesh": -0.74, "parting_Cl1–H2_Å": 2.4, "forming_H2–O3_Å": 0.99, "bonded": "Cl to 1 Al; O to 2 Al and 1 Zr"}}, "at_the_top": {"bonds_to_the_slab_Å": {"O3–Al(s)": [1.79, 1.8], "O3–Zr(s)": [2.29]}, "own_bonds_Å": {"Cl1–H2": 1.31}, "bader_charge_e": -1.71, "bader_charges_e": {"Cl1": -0.34, "H2": 0.27, "O3": -1.65}, "work_function_eV": {"clean": 4.21, "with_it": 4.4}, "d_band_centre_of_the_bonded_atoms_when_clean_eV": 1.24, "largest_move_of_a_slab_atom_Å": 0.18, "wavenumbers_cm-1": "112i 28 49 69 295 333 390 605 2545", "structure_Å": "Cl1 0.00 0.00 2.83; H2 0.85 0.00 1.83; O3 0.65 1.97 0.26; Zr(s) 1.76 0.87 -1.41; Al(s) -0.95 1.32 -0.24; Al(s) 1.28 3.57 -0.26"}}, "run_times": ["a search for a fragment's poses with the learned potential PET-MAD (86 atoms): 304 s on 16 vCPUs (Intel Xeon).", "a search for a step's saddles with the learned potential PET-MAD (87 atoms): 2,667 s on 16 vCPUs (AMD EPYC).", "rev-vdW-DF2 search for a saddle and its ends in our DFT code, with the learned potential PET-MAD choosing the steps, 2 runs (87 atoms): 645 to 792 s each on 16 vCPUs (AMD EPYC 9755, Intel Xeon 6975P-C).", "rev-vdW-DF2 relaxation of a slab in our DFT code (84 atoms): 34 s on 16 vCPUs (Intel Xeon).", "rev-vdW-DF2 single point on a slab in our DFT code, with a search for lower electronic states, 3 runs (84 to 87 atoms): 63 to 388 s each on 16 vCPUs (AMD EPYC, AMD EPYC 9755, Intel Xeon).", "r²SCAN+rVV10 single point on a slab in our DFT code, with a search for lower electronic states, 2 runs (84 to 87 atoms): 99 to 160 s each on 16 vCPUs (AMD EPYC, Intel Xeon 6975P-C).", "optB88-vdW single point on a slab in our DFT code, with a search for lower electronic states, 2 runs (84 to 87 atoms): 56 to 66 s each on 16 vCPUs (AMD EPYC, AMD EPYC 9755).", "RPBE single point on a slab in our DFT code, with a search for lower electronic states, 2 runs (84 to 87 atoms): 31 to 52 s each on 16 vCPUs (AMD EPYC, AMD EPYC 9755).", "searches for saddles and their ends with a learned potential, and not DFT (87 atoms): 12 s on one shared H100.", "rev-vdW-DF2 force constants of an adsorbate by finite differences in our DFT code (87 atoms): 294 s on 16 vCPUs (Intel Xeon 6975P-C)."]}